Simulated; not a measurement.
{"material": "amorphous Sb₂₀Se₆₀Te₂₀", "nominal_atomic_percent": {"Sb": 20.0, "Se": 60.0, "Te": 20.0}, "how_its_cells_were_made": "A learned potential (a NEP) cooled 6 melts of about 100 atoms (starting temperature 1200 K) at 0.7 K/ps, under 0.3 GPa, and another, PET-MAD, annealed them. VASP, in r²SCAN+rVV10 without spin, then relaxed each glass's atoms and volume at 0 K. The melts were cooled under a load, which was chosen to bring six trial glasses near their measured densities. So fast a quench leaves more disorder than a real glass has, and the composition may really crystallise or unmix.", "cell": "Number 5 of 6. One cell's values scatter about the glass's.", "atoms_in_the_cell": {"Sb": 20, "Se": 60, "Te": 20}, "structure": {"method": "A learned potential's quench, last relaxed in r²SCAN+rVV10 by our DFT code.", "cubic_cell_side_angstrom": 14.528, "positions_angstrom": {"Sb": [[7.38, 6.65, 1.1], [4.51, 9.38, 2.45], [8.9, 3.82, 13.37], [2.41, 9.43, 11.37], [8.16, 0.24, 7.15], [13.35, 2.97, 8.52], [0.63, 13.45, 6.27], [8.25, 4.84, 4.63], [7.04, 6.89, 11.76], [11.41, 1.76, 1.07], [1.69, 0.86, 10.17], [8.37, 10.64, 2.51], [11.53, 5.65, 6.5], [3.41, 5.99, 1.14], [0.29, 4.18, 12.45], [12.67, 13.57, 9.34], [2.57, 4.75, 9.18], [7.88, 1.56, 1.88], [0.45, 7.31, 7.52], [4.57, 1.44, 3.72]], "Se": [[1.89, 11.32, 5.38], [4.74, 9.85, 6.15], [9.57, 8.19, 2.95], [2.46, 9.64, 8.76], [0.82, 11.19, 14.17], [10.91, 8.21, 6.2], [4.41, 0.59, 9.23], [5.48, 0.42, 13.03], [12.59, 12.11, 11.72], [3.2, 8.5, 0.39], [2.79, 6.34, 6.82], [0.1, 5.77, 9.65], [11.29, 13.73, 12.81], [10.21, 1.59, 6.21], [9.56, 13.16, 8.65], [0.75, 12.93, 8.97], [9.16, 1.22, 13.96], [2.07, 0.61, 3.15], [12.36, 0.95, 6.98], [10.81, 3.89, 9.29], [5.81, 9.23, 12.05], [5.25, 6.36, 2.93], [13.53, 1.57, 10.72], [10.01, 0.44, 2.81], [1.23, 6.53, 13.18], [3.57, 3.42, 5.01], [9.92, 11.66, 0.7], [13.97, 5.68, 5.67], [4.4, 13.15, 7.97], [1.88, 6.4, 3.42], [6.03, 5.53, 6.99], [8.54, 8.57, 9.74], [10.63, 7.3, 10.08], [3.44, 13.78, 5.92], [11.5, 4.18, 13.11], [0.29, 9.48, 4.98], [3.33, 11.98, 11.41], [2.55, 3.23, 11.64], [6.98, 13.03, 1.51], [3.96, 6.54, 10.53], [10.84, 4.66, 4.24], [0.69, 3.19, 0.38], [6.17, 3.53, 10.1], [5.72, 5.72, 13.83], [7.43, 2.36, 4.65], [3.99, 11.98, 1.94], [6.02, 9.96, 9.83], [6.67, 9.4, 0.87], [1.37, 1.97, 7.89], [13.81, 4.46, 1.82], [8.91, 4.08, 1.51], [1.27, 8.61, 2.94], [9.03, 7.11, 13.43], [7.8, 12.89, 5.23], [11.38, 12.42, 5.01], [4.72, 2.81, 1.46], [12.94, 0.04, 14.32], [13.13, 1.36, 3.4], [14.35, 9.56, 11.01], [8.32, 5.01, 7.24]], "Te": [[4.49, 8.11, 8.31], [6.22, 12.56, 13.67], [9.86, 10.41, 11.14], [7.45, 1.37, 10.2], [8.53, 10.9, 6.66], [5.05, 3.18, 7.69], [0.98, 2.55, 4.4], [11.9, 10.06, 0.33], [13.59, 7.82, 12.92], [12.05, 8.66, 8.46], [6.96, 8.96, 5.35], [13.21, 13.34, 3.48], [12.0, 8.92, 2.82], [12.85, 11.63, 6.98], [1.63, 13.23, 12.82], [3.55, 0.92, 0.12], [10.05, 2.14, 10.88], [1.45, 11.76, 2.02], [12.1, 5.85, 0.43], [8.31, 12.64, 11.14]]}}, "density": {"method": "The volume that VASP's r²SCAN+rVV10 gave after the learned potential's quench.", "known_error": "It was about 4% under the measured density in 32 chalcogenide glasses and films.", "g_per_cm3": 5.27}, "thermal_conductivity": {"method": "Calculated by the harmonic theory of Allen and Feldman, in r²SCAN+rVV10 without spin, by our plane-wave PAW DFT code. That relaxed the cell's atoms again at its volume, to 0.003 eV/Å, and found its force constants by perturbation theory, at 300 eV and Γ. They were interpolated to 4×4×4 wavevectors. The long-ranged forces of the Born charges are left out in this cell, where the filled and empty levels at that k-point, which may be a defect's, lie within 0.5 eV, and the levels there are smeared by 0.05 eV. A mode's diffusivity sums its couplings to the others by the heat flux, and we gave that sum's delta function a Gaussian's standard deviation of 0.3 meV, which is four spacings of the lower half of the modes. The modes have Bose–Einstein statistics, and the structure is frozen at every temperature. Anharmonicity, the long free paths of sound waves, any electrons' heat and a film's interfaces are left out.", "known_error": "It usually reads low, and it failed its check on changes. For about 35 chalcogenide glasses and films at room temperature, it gave a median of about 0.75 of the measured value, and 0.6 to 1.15 for eight in ten. Most bulk selenides read about 0.7, as did Ge₂Sb₂Te₅, the best-measured film, while one laboratory's films and two Te-rich glasses mostly read high. It followed the changes among bulk Ge–Ga–Se glasses, but among like tellurides it did worse than assuming none. Other temperatures are unchecked, and many such glasses soften or crystallise below 600 K.", "at_300_k_w_per_m_k": 0.166, "along_x_y_and_z_at_300_k_w_per_m_k": [0.19, 0.152, 0.157], "by_temperature_w_per_m_k": {"100 K": 0.154, "150 K": 0.161, "200 K": 0.164, "250 K": 0.165, "300 K": 0.166, "400 K": 0.167, "500 K": 0.167, "600 K": 0.168}}, "run_times": ["r²SCAN+rVV10 relaxation, perturbation theory and Allen–Feldman sums in our DFT code (100 atoms): 1,177 s on 16 vCPUs (AMD EPYC)."]}